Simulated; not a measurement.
{"formula": "GaN", "space_group": "Fm-3m", "property": "Seebeck coefficient against doping and temperature", "of": {"carriers": "holes"}, "method": {"name": "Boltzmann equation at a constant relaxation time, on r²SCAN's bands with spin–orbit coupling", "program": "The DFT code and BoltzTraP2 26.3.1", "known_error": "In our only tests with gaps over 1 eV in r²SCAN, on three oxides and TiCoSb, whose gaps reach 2.2 eV, it fell short of all 14 measured coefficients, typically by a third."}, "notes": ["BoltzTraP2 interpolated the bands from 465 k-points that symmetry leaves distinct, and misses further points near the edges by about 1 meV.", "Each mass is that of one parabolic band with as many holes and the same conductivity or Seebeck coefficient. Those are of the holes alone, and count the undoped crystal's own among them.", "While one sign of carrier conducts, the coefficient depends on how the relaxation time changes with energy, and not on its length. The second set of values has scattering in proportion to the density of states, which in doped crystals missed measurements by more, nearly always falling short, and sometimes had the wrong sign.", "Doping only moves the Fermi level in the static crystal's bands, which is crude at 10²¹ per cm³. Phonon drag and polarons are left out, and whether the crystal can be so doped or so heated isn't calculated.", "The remaining notes are on the crystal's structure and ground state.", "A real form can lie above another if it is made at high pressure or temperature. DFT can also misrank two forms, as r²SCAN puts rutile above anatase, and hcp Co above bcc.", "The gap in r²SCAN is typically 20 to 30% too narrow, by our tests."], "caution": "Some of these results are doubtful; see the notes after them.", "structure": {"cell": {"a": 4.217}, "sites": [["Ga", "4a", 0, 0, 0], ["N", "4b", 0.5, 0.5, 0.5]], "relaxed_in": "r²SCAN", "starting_structure": "a calculated one from the Materials Project"}, "values": {"net_doping_per_cm3": [1e+18, 1e+19, 1e+20, 1e+21], "seebeck_coefficient_microvolt_per_K": {"300 K": [724, 526, 329, 150], "600 K": [817, 619, 422, 230], "900 K": [735, 666, 469, 274]}, "seebeck_coefficient_with_scattering_by_density_of_states_microvolt_per_K": {"300 K": [670, 472, 278, 108], "600 K": [764, 566, 369, 183], "900 K": [-396, 574, 426, 235]}, "conductivity_over_relaxation_time_1e18_per_ohm_m_s": {"300 K": [0.045, 0.45, 4.5, 45], "600 K": [0.044, 0.44, 4.4, 44], "900 K": [0.048, 0.43, 4.3, 43]}, "undoped_seebeck_coefficient_microvolt_per_K": {"900 K": -221}, "undoped_seebeck_coefficient_with_scattering_by_density_of_states_microvolt_per_K": {"900 K": -638}, "undoped_conductivity_over_relaxation_time_1e18_per_ohm_m_s": {"900 K": 0.028}, "undoped_carriers_of_each_sign_per_cm3": {"900 K": 1.8e+17}, "fermi_level_below_the_valence_band_top_eV": {"300 K": [-0.15, -0.09, -0.03, 0.05], "600 K": [-0.36, -0.24, -0.12, 0.01], "900 K": [-0.59, -0.41, -0.23, -0.04]}, "conductivity_mass_in_electron_masses": {"300 K": [0.63, 0.63, 0.63, 0.63], "600 K": [0.64, 0.64, 0.64, 0.64], "900 K": [0.65, 0.65, 0.65, 0.66]}, "seebeck_mass_in_electron_masses": {"300 K": [6.0, 6.0, 6.0, 6.1], "600 K": [6.1, 6.2, 6.2, 6.2], "900 K": [5.9, 6.0, 6.0, 5.9]}, "highest_power_factor_over_relaxation_time_1e10_W_per_m_K2_s": {"300 K": 100, "600 K": 230, "900 K": 320}, "doping_at_that_power_factor_per_cm3": {"300 K": 1e+21, "600 K": 1e+21, "900 K": 1e+21}, "seebeck_coefficient_at_that_power_factor_microvolt_per_K": {"300 K": 150, "600 K": 230, "900 K": 274}, "gap_of_these_bands_eV": 1.16}, "ground_state": {"method": "r²SCAN", "program": "dft", "energy_above_hull_meV_per_atom": 475, "magnetic_order": "none"}, "notes_on_the_results": {"notes": ["The undoped crystal's own electrons and holes change the coefficient by 10 μV/K or more up to 10¹⁸ per cm³ at 900 K, and the second set's often at heavier doping and lower temperature too. Those values hang on the gap, and on giving electrons and holes the same relaxation time. r²SCAN usually makes a gap too narrow. HSE06 gives these bands a gap of 1.90 eV.", "The bands have a gap of 1.16 eV, against a gap of 1.16 eV without spin–orbit coupling.", "Within 0.3 eV of their top, the valence bands have maxima at a point near k = (0.35, 0.35, 0) (12 valleys). Here k is in the reciprocal axes of the conventional cell. Valleys with a barrier of under 15 meV between them count as one.", "The undoped values hang on the gap, and the coefficient above all on the assumption that electrons and holes have the same relaxation time. At 300 and 600 K the gap is too wide for the sums to give them.", "The highest power factor is sought among the dopings of 10¹⁷ to 10²¹ per cm³ that give the coefficient the carriers' own sign, and leave the Fermi level within 0.5 eV of the gap. At 300, 600 and 900 K it is still rising at one of those limits.", "The remaining notes are on the crystal's structure and ground state.", "The crystal lies 475 meV per atom above another structure of this formula, one from the Materials Project in space group P6_3mc."]}, "run_times": {"this_property": ["r²SCAN+SOC single point with band energies, 4 runs (2 atoms, 8×8×8 k-mesh): from 5 s (bands at 4 k-points) to 8 s (bands at 252 k-points) on 4 vCPUs (AMD EPYC), summing to 25 s.", "BoltzTraP2, band interpolation and Boltzmann transport (2 atoms, 4 bands, 465 irreducible k-points): 81 s on 4 vCPUs (Intel Xeon).", "BoltzTraP2, band interpolation and search for valleys (2 atoms, 4 bands, 465 irreducible k-points): 77 s on 4 vCPUs (Intel Xeon).", "Together these used 12 vCPU-minutes."]}}